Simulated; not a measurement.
{"formula": "Fr2KAm2Si4O14", "space_group": "Cmmm", "property": "orbital make-up of the electronic states", "method": {"name": "r²SCAN, with Löwdin's projections of the states", "program": "our DFT code", "known_error": "In our tests on 61 crystals, our DFT code and VASP agreed within 0.05 eV on a centre and 1 point on a share nine times in ten, but another choice of orbitals often changes a share by 10 to 60% of itself, and typically moves a centre by 0.1 eV, or by 0.3 for an early metal's d and 0.7 for a metal's p."}, "notes": ["Our DFT code projects the states on free atoms' orbitals, made orthogonal by Löwdin's method, and our own script averages over energy, so counts and shares are approximate.", "A shell's centre is the mean energy of the middle 80% of its filled states, over all its element's atoms, and its marks are the means around their 10% and 90% points. Its count includes its share of the bonds, so a formally empty shell has one too.", "What a shell has below the lowest energy that is counted, as in the 2s bands of N, O and F, is left out, so its count can be short.", "Energies are from the Fermi level, and states are counted down to −12 eV, or −17 for K 3p. A shell may have gaps between its marks, so its centre is a mean and needn't be a level. Weight in a distant band can pull a mark far out, and the centre too.", "In reality the 5f states of Am are much changed by spin–orbit coupling and by correlation, which are left out, so their figures are only a rough guide.", "Densities of states are of both spins, and are converged to about 5%, except beside narrow peaks and in dips. Those at the Fermi level are averaged over about 0.1 eV, so beside a steep edge they take in its tail.", "The empty d shells of Fr and K aren't projected on, though those of Ca, Sr and Ba are. So the other atoms' figures take in part of that weight, and can read up to about a fifth higher than they would beside one of those three.", "The rest of the states lies in shells that aren't named, such as most elements' outer s, or in no orbital, as between the atoms. Most metals' empty p shells aren't projected on, so their neighbours' counts and shares take in part of that weight.", "The d shell of Am is wide enough to take in part of the neighbours' states, so its weight in the filled states and at the Fermi level can be too high.", "The remaining notes are on the crystal's structure and ground state.", "Nearly all the compounds of Am and Fr from which the hull is built are copies of like elements' compounds, so a missing competing phase is likelier than usual.", "A partly filled 5f shell has several states in r²SCAN, and a calculation can end in one that is up to 0.1 eV per atom above the lowest, with another gap and another ranking of the magnetic orders. In our tests against measurement, r²SCAN bound trivalent americium too weakly, by about 0.8 eV for each Am atom, and tetravalent by 0.4. So it can make americium divalent where it really isn't.", "The ground state's moments on americium are the spins alone, without the orbital moments that spin–orbit coupling brings. In trivalent americium, the usual kind, the orbital moment cancels the spin, so americium may really have no moment.", "r²SCAN can give a metal moments that are too large, or that the real one lacks, and can choose the wrong order."], "caution": "The crystal's structure or ground state is in some doubt; see the notes after the results.", "values": {"filled_shells": {"K 3p": {"electrons_per_atom": 6.0, "centre_eV": -12.35, "lower_mark_eV": -12.4, "upper_mark_eV": -12.3}, "Am 6d": {"electrons_per_atom": 1.4, "centre_eV": -4.08, "lower_mark_eV": -6.3, "upper_mark_eV": -2.6}, "Am 5f": {"electrons_per_atom": 5.8, "centre_eV": -1.88, "lower_mark_eV": -3.7, "upper_mark_eV": -0.8}, "Si 3p": {"electrons_per_atom": 0.9, "centre_eV": -5.66, "lower_mark_eV": -8.5, "upper_mark_eV": -3.1}, "O 2p": {"electrons_per_atom": 5.0, "centre_eV": -3.59, "lower_mark_eV": -6.9, "upper_mark_eV": -1.8}}, "states_at_the_fermi_level_per_eV_per_atom": 0.033, "mean_states_per_eV_per_atom_in_ranges_from_the_fermi_level": {"−1.5 to 0 eV": 0.26, "−0.3 to 0 eV": 0.021, "0 to 0.3 eV": 0.096, "0 to 1.5 eV": 0.13}, "shares_at_the_fermi_level_percent": {"Am 5f": 71, "O 2p": 21, "Am 6d": 1, "the rest": 7}, "states_at_the_fermi_level_per_eV_per_atom_of_its_element": {"Am 6d": 0.004, "Am 5f": 0.27, "Si 3p": 0.001, "O 2p": 0.012}}, "structure": {"cell": {"a": 8.445, "b": 11.693, "c": 7.544}, "sites": [["Fr", "4i", 0, 0.2772, 0], ["K", "2c", 0.5, 0, 0.5], ["Am", "4f", 0.25, 0.25, 0.5], ["Si", "8o", 0.1917, 0, 0.2092], ["O", "4g", 0.2459, 0, 0], ["O", "4j", 0, 0.2484, 0.5], ["O", "4k", 0, 0, 0.213], ["O", "16r", 0.2366, 0.3852, 0.2957]], "relaxed_in": "r²SCAN", "starting_structure": "a guess, made by putting other elements into another crystal's structure, with its cell estimated from like compounds, by learned potentials and a fit to DFT's volumes"}, "ground_state": {"method": "r²SCAN", "program": "our DFT code", "energy_above_hull_meV_per_atom": 0, "magnetic_order": "ferromagnetic", "kind_of_order_is_decided_in_this_method": false}, "notes_on_the_results": {"notes": ["Within 1.5 eV of the Fermi level the density of states, per eV and atom and averaged over about 0.1 eV, is highest (0.66) at −1.20 eV. Within 1.5 eV of the Fermi level it is lowest (0.018) at +1.30 eV.", "The remaining notes are on the crystal's structure and ground state.", "The magnetic order is undecided, since the lowest states are too close to rank with confidence.", "r²SCAN puts the filled 5f levels of americium too high and the empty ones too low, which can close a gap, and then makes its magnetic order unreliable. Such salts are usually insulators, so the real crystal may well have a gap.", "Spin–orbit coupling takes the ground state's density of states at the Fermi level from 0.03 to 0.00 per eV per atom."]}, "run_times": {"this_property": ["Our DFT code, r²SCAN single point with density of states (23 atoms, 5×5×5 k-mesh, 900-point k-mesh for the density of states, spin-polarised): 65 s on 16 vCPUs (AMD EPYC)."]}}